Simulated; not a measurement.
{"formula": "IrP3", "space_group": "Im-3", "property": "point defect", "of": {"defect": "S on P's site"}, "method": {"name": "r²SCAN supercell at one k-point, searched from several starting structures in PBEsol, corrected for its size, and set against HSE06's band edges", "program": "VASP 6.6.1, with our DFT code for the band edges and the permittivity, and pydefect 0.10.1 for the correction", "known_error": "Twenty donors' levels were 0.15 eV from measured ones on average, but the seven deeper than 0.1 eV were 0.4 off and the worst 1.4; formation energies were 0.5 eV off for Schottky and Frenkel pairs, nearly all in halides, and a like calculation of neutral oxygen vacancies was 0.8 eV off."}, "notes": ["Charges from +1 to −1 were calculated, in a supercell of 64 atoms whose images lie 11.4 Å apart. There, at one mean-value k-point, away from Γ, VASP relaxed nine defect structures with PBEsol, and then, with r²SCAN, the best at each charge that the defect held. A relaxation stops, often at its first step in the second functional, once it is predicted to gain under 4 meV more in the first or 8 meV in the second, and that gain is counted. One that runs out of steps may have up to 50 meV left. The size correction (after Kumagai and Oba) uses a static permittivity of 15.9.", "Only the nearest neighbours are listed, so longer bonds may be left out."], "caution": "Some of these results are doubtful; see the notes after them.", "structure": {"cell": {"a": 8.043}, "sites": [["Ir", "8c", 0.25, 0.25, 0.25], ["P", "24g", 0, 0.1392, 0.3542]], "relaxed_in": "r²SCAN", "starting_structure": "a calculated one from the Materials Project"}, "values": {"host_band_gap_eV": 0.72, "stable_charges": [0, -1], "transition_levels": [{"charges": "0/-1", "above_valence_band_eV": 0.2, "below_conduction_band_eV": 0.52}], "formation_energy_with_fermi_level_at_valence_band_top_eV": {"+1": 1.19, "0": 1.11, "-1": 1.31}, "formation_energy_with_fermi_level_in_mid_gap_eV": 0.95, "growth_for_these_energies": {"favours_the_defect": "most", "chemical_potentials_from_elements_at_0_K_eV": {"S": -0.21, "P": -0.27}, "in_equilibrium_with": ["solid P₄S₇ from the Materials Project", "solid IrPS (structure by analogy)"]}, "unpaired_electrons": {"0": 1, "-1": 0}, "capture_of_a_carrier": {"charge_before": 0, "captures": "electron", "zero_phonon_line_eV": 0.52, "relaxation_energy_eV": 0.31, "mean_phonon_energy_meV": 29, "huang_rhys_factor": 10.5, "classical_barrier_to_nonradiative_capture_eV": 0.04, "emission_peak_if_radiative_eV": null, "emission_width_at_300_K_eV": null}}, "ground_state": {"method": "r²SCAN", "program": "our DFT code", "energy_above_hull_meV_per_atom": 0, "magnetic_order": "none"}, "notes_on_the_results": {"notes": ["Aligned by the mean electrostatic potential, HSE06's valence-band top lies 0.25 eV below r²SCAN's, and its conduction-band bottom 0.16 eV above r²SCAN's, whose gap is 0.31 eV with the supercell's settings. These values leave out spin–orbit coupling, which widens the ground state's gap by 0.06 eV. Unless it is said below, a deep level stays put while those edges move, so its depth changes by that edge's shift.", "No positive state was found to be stable in the gap (though the crossing (+1/0) lies only 0.08 eV inside the valence band).", "At a charge of 0, with one unpaired electron and 44% of the atoms' spin on one P, it has 1 P at 2.15 Å and 2 Ir at 2.37 Å, where P had 2 P at 2.24 to 2.35 Å and 2 Ir at 2.35 Å (of which 1 P is now 2.82 Å away). At a charge of −1, it has 1 P at 2.10 Å and 2 Ir at 2.37 Å, where P had 2 P at 2.24 to 2.35 Å and 2 Ir at 2.35 Å (of which 1 P is now 3.30 Å away), and lies 0.9 Å off the site.", "At a charge of 0 the defect can capture an electron from the conduction-band bottom, which frees 0.52 eV. The atoms then move, by 4.4 amu^½ Å in mass-weighted distance, and give 0.31 eV to phonons, so the emission peaks at 0.21 eV. By the forces that set off that motion, the phonons' mean energy is 29 meV, and so the Huang–Rhys factor is 11. That makes the band 0.22 eV wide at half its height in the cold, and 0.31 eV at 300 K. The two states' parabolas cross 0.04 eV up, which is the classical barrier to capture without light. Any error in HSE06's gap passes into these energies. Stiff modes rule the phonons' mean energy, so the Huang–Rhys factor is a lower bound. By these energies so much of what the capture frees goes to phonons that it would hardly give light, so its peak and width are only for information. In our tests in GaN, this method's emission peaks were 0.15 to 0.9 eV too low.", "The remaining notes are on the crystal's structure and ground state.", "In r²SCAN, a gap as narrow as this crystal's is often half the real one, or less."]}, "run_times": {"this_property": ["Our DFT code, r²SCAN single point (16 atoms, 32 k-points): 8 s on 4 vCPUs (AMD EPYC).", "Our DFT code, HSE06 single point with band energies (16 atoms, 4×4×4 k-mesh, bands at 2 k-points): 63 s on 16 vCPUs (AMD EPYC).", "Our DFT code, r²SCAN single point with band energies (16 atoms, 5×5×5 k-mesh, bands at 4 k-points): 10 s on 4 vCPUs (AMD EPYC).", "Our DFT code, r²SCAN DFPT Γ-point phonons, permittivity and Born charges with their ground state (16 atoms, 6×6×6 k-mesh, further k-points of its own for the field's response): 79 s on 16 vCPUs (AMD EPYC).", "pydefect, finite-size charge corrections, 10 runs: 2 s each on 4 vCPUs, summing to 20 s.", "Its runs, timed or not, include those on the perfect crystal, and any on an element, but not those behind its hull of competing phases."]}}